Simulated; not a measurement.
{"formula": "Y8SnBi5", "space_group": "I-4", "property": "magnetic ground state among collinear orders", "method": {"name": "r²SCAN+rVV10", "program": "dft", "known_error": "On metals with no moment on V to Ni or in an f shell in our tests, it told rightly whether a magnet has a net moment or is an antiferromagnet in 4 of 7, gave moments to 7 of 18 that have no magnetic order, and made weak magnets' moments several times too large. Its competing phases and elements may have used any of our builds. Put on one zero, their energies agreed within 0.13 meV per atom in nine of ten, but about one magnetic run in fifty ended in another state."}, "notes": ["The moments are spins alone, and a site's is that within a sphere whose radius is about 0.4 of its atom's shortest bond.", "A label such as Y1 counts that element's sites, in the structure's order.", "The values with spin–orbit coupling rest on a further run, with no atom moved and the spins started along c. All the others leave it out.", "The polarisation is averaged over about 0.1 eV.", "r²SCAN+rVV10 can give a metal moments that are too large, or that the real one lacks, and can choose the wrong order."], "caution": "Some of these results are doubtful; see the notes after them.", "structure": {"cell": {"a": 9.326, "c": 9.38}, "sites": [["Y", "8g", 0.072, 0.1754, 0.2972], ["Y", "8g", 0.0736, 0.3176, 0.9481], ["Sn", "2a", 0, 0, 0], ["Bi", "2c", 0, 0.5, 0.25], ["Bi", "8g", 0.1225, 0.2508, 0.6225]], "relaxed_in": "r²SCAN+rVV10", "starting_structure": "a calculated one from the Alexandria database"}, "values": {"magnetic_order": "ferromagnetic", "kind_of_order_is_decided_in_this_method": true, "net_moment_μB_per_formula_unit": 4.98, "magnetisation_T": 0.14, "site_moments_μB": {"Y1": 0.33, "Y2": 0.29, "Sn": -0.08, "Bi1": -0.05, "Bi2": -0.05}, "spin_polarisation_at_fermi_level_percent": 93, "whole_band_gap_of_the_insulating_spin_eV": 0.49, "with_spin_orbit": {"sizes_of_spin_moments_μB": {"Y": 0.31}, "net_spin_moment_μB_per_formula_unit": 5.06}, "without_it_on_the_same_k_points": {"sizes_of_spin_moments_μB": {"Y": 0.31}, "net_spin_moment_μB_per_formula_unit": 4.98}, "list_of_orders": [{"order": "parallel spins", "energy_meV_per_magnetic_atom": 0}, {"order": "spins opposed in half of the Y1–Y1 pairs at 3.54 Å (0.2 μB on only 5/8 of the Y)", "energy_meV_per_magnetic_atom": 29}, {"order": "no moments", "energy_meV_per_magnetic_atom": 37}]}, "ground_state": {"method": "r²SCAN+rVV10", "program": "dft", "energy_above_hull_meV_per_atom": 41}, "notes_on_the_results": {"notes": ["By their coarse meshes of k-points, the list's energies can be several meV off.", "This is the lowest state found from 12 collinear starts. The list's distances and energies, per Y, are from rougher runs with fewer k-points, on the structure relaxed from parallel spins. With the two compared states relaxed and with the full k-points, the best other state lies 27 meV per Y higher.", "It is a half-metal, with its gap in the minority spin. The polarisation's average reaches an edge of that gap, so the polarisation isn't a half-metal's 100% in the other spin, and the crystal may only be near one."]}}